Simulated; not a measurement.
{"formula": "SrBi4S7", "space_group": "Cm", "property": "electric field gradients and quadrupole couplings", "method": {"name": "r²SCAN+rVV10", "program": "dft", "known_error": "In our tests on 74 crystals, 83 quadrupole couplings of various elements lay typically 10% from the measured ones, and within 25% four times in five, though small ones can be far off."}, "notes": ["The gradients are for atoms at rest. Vzz is the tensor's principal value of largest size. A coupling is the size of eQVzz/h, for the isotope's tabulated quadrupole moment Q (Stone, IAEA, INDC(NDS)-0833, 2021, and for Bi arXiv:2503.19488). A site's number counts its element's sites in the structure's order. The gradients are calculated with harder PAW data than usual, which can change the gradients at elements other than Bi by about a tenth.", "Spin–orbit coupling is left out, which can move the gradients at and beside Bi. In our tests it moved some heavy elements' by next to nothing, and Bi's in Bi₂Se₃ by over half.", "The remaining notes are on the crystal's structure and ground state.", "Without spin–orbit coupling, the gap in r²SCAN+rVV10 of a compound of Pb, Bi or Po can be far wider than the real one, as it is in PbTe and Bi₂Te₃.", "With spin–orbit coupling a gap in r²SCAN+rVV10 is usually too narrow, so it needn't be nearer the real one than the gap without."], "values": {"sites": {"Sr": {"Vzz_1e21_V_per_m2": -4.28, "asymmetry": 0.38, "isotope": "87Sr", "quadrupole_coupling_size_MHz": 31.6, "highest_NQR_line_MHz": 5.2}, "Bi1": {"Vzz_1e21_V_per_m2": -6.67, "asymmetry": 0.29, "Vzz_axis": "at 40° to its shortest bond (to S)", "isotope": "209Bi", "quadrupole_coupling_size_MHz": 68.1, "highest_NQR_line_MHz": 11.3}, "Bi2": {"Vzz_1e21_V_per_m2": 3.55, "asymmetry": 0.33, "Vzz_axis": "at 76° to its shortest bond (to S)", "isotope": "209Bi", "quadrupole_coupling_size_MHz": 36.3, "highest_NQR_line_MHz": 5.99}, "Bi3": {"Vzz_1e21_V_per_m2": -16.6, "asymmetry": 0.08, "Vzz_axis": "at 19° to its shortest bond (to S)", "isotope": "209Bi", "quadrupole_coupling_size_MHz": 169, "highest_NQR_line_MHz": 28.2}, "Bi4": {"Vzz_1e21_V_per_m2": -10.3, "asymmetry": 0.1, "Vzz_axis": "at 22° to its shortest bond (to S)", "isotope": "209Bi", "quadrupole_coupling_size_MHz": 105, "highest_NQR_line_MHz": 17.5}, "S1": {"Vzz_1e21_V_per_m2": -3.92, "asymmetry": 0.48, "isotope": "33S", "quadrupole_coupling_size_MHz": 6.58, "highest_NQR_line_MHz": 3.41}, "S2": {"Vzz_1e21_V_per_m2": -6.03, "asymmetry": 0.13, "isotope": "33S", "quadrupole_coupling_size_MHz": 10.1, "highest_NQR_line_MHz": 5.07}, "S3": {"Vzz_1e21_V_per_m2": 5.27, "asymmetry": 0.43, "isotope": "33S", "quadrupole_coupling_size_MHz": 8.84, "highest_NQR_line_MHz": 4.55}, "S4": {"Vzz_1e21_V_per_m2": -4.14, "asymmetry": 0.67, "isotope": "33S", "quadrupole_coupling_size_MHz": 6.94, "highest_NQR_line_MHz": 3.72}, "S5": {"Vzz_1e21_V_per_m2": 4.96, "asymmetry": 0.2, "isotope": "33S", "quadrupole_coupling_size_MHz": 8.32, "highest_NQR_line_MHz": 4.19}, "S6": {"Vzz_1e21_V_per_m2": -3.64, "asymmetry": 0.34, "isotope": "33S", "quadrupole_coupling_size_MHz": 6.11, "highest_NQR_line_MHz": 3.11}, "S7": {"Vzz_1e21_V_per_m2": -8.87, "asymmetry": 0.34, "isotope": "33S", "quadrupole_coupling_size_MHz": 14.9, "highest_NQR_line_MHz": 7.59}}}, "structure": {"cell": {"a": 13.95, "b": 4.025, "c": 11.572, "beta": 102.98}, "sites": [["Sr", "2a", 0, 0, 0], ["Bi", "2a", 0.1485, 0, 0.4674], ["Bi", "2a", 0.2497, 0, 0.8687], ["Bi", "2a", 0.4378, 0, 0.5933], ["Bi", "2a", 0.7695, 0, 0.198], ["S", "2a", 0.0708, 0, 0.6774], ["S", "2a", 0.1468, 0, 0.2313], ["S", "2a", 0.3769, 0, 0.0832], ["S", "2a", 0.5137, 0, 0.4023], ["S", "2a", 0.6483, 0, 0.9776], ["S", "2a", 0.808, 0, 0.4601], ["S", "2a", 0.8453, 0, 0.7809]], "relaxed_in": "r²SCAN+rVV10", "starting_structure": "a calculated one from the Alexandria database"}, "ground_state": {"method": "r²SCAN+rVV10", "program": "dft", "energy_above_hull_meV_per_atom": 36, "magnetic_order": "none"}, "notes_on_the_results": {"notes": ["By Löwdin's projections, Bi1's p orbital along the axis of Vzz holds 0.73 electrons, and the two across it 0.72 each on average; Bi3's p orbital along the axis of Vzz holds 0.76 electrons, and the two across it 0.71 each on average; Bi4's p orbital along the axis of Vzz holds 0.72 electrons, and the two across it 0.70 each on average. These counts move charge from anions to cations, so they compare only between sites with like neighbours, and to about 0.03 electron. In our tests an imbalance of under 0.2 electron followed the gradient poorly."]}, "run_times": {"this_property": ["r²SCAN+rVV10 single point with electric field gradients (12 atoms, 144 k-points, 800 eV cutoff): 24 s on 16 vCPUs (AMD EPYC).", "r²SCAN+rVV10 single point (12 atoms, 144 k-points): 16 s on 16 vCPUs (AMD EPYC).", "Together these used 11 vCPU-minutes."]}}